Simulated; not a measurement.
{"formula": "B6H10", "space_group": "Cmc2_1", "property": "relaxed structure and formation energy", "method": {"name": "r²SCAN+rVV10", "program": "dft", "known_error": "On molecular and organic crystals with hydrogen in our tests, none with a Hubbard U, it put 14 formation energies 0.1 eV per atom below their measured enthalpies, and made volumes 5% too small, on average. Its competing phases and elements may have used any of our builds. Put on one zero, their energies agreed within 0.13 meV per atom in nine of ten, but about one magnetic run in fifty ended in another state."}, "notes": ["A learned potential took the relaxation's first steps, and DFT finished it. No distortion of lower symmetry was looked for, except any that an order of spins or orbitals brings, so the crystal may be unstable against one.", "The hull is built from a list of measured and predicted phases of these elements, in the same method. Most of those were relaxed by a learned potential and then loosely by DFT, which in a few left the potential's cell as it was.", "The formation energy leaves out zero-point energy, which matters with so much hydrogen.", "The cohesive energy is relative to free atoms, and not to free molecules.", "A label such as B1 counts that element's sites, in the structure's order.", "The formation energy is relative to α-rhombohedral B and H₂ molecules.", "A real form can lie above another if it is made at high pressure or temperature. DFT can also misrank two forms, as r²SCAN puts rutile above anatase, and hcp Co above bcc.", "In a crystal of molecules, the gap in r²SCAN+rVV10 was typically 35 to 45% narrower than by G₀W₀ in our tests."], "structure": {"cell": {"a": 7.489, "b": 9.012, "c": 8.327}, "sites": [["B", "4a", 0, 0.1931, 0], ["B", "4a", 0, 0.2526, 0.1992], ["B", "8b", 0.1094, 0.4302, 0.2022], ["B", "8b", 0.188, 0.2892, 0.0803], ["H", "4a", 0, 0.0699, 0.9506], ["H", "4a", 0, 0.1671, 0.3076], ["H", "8b", 0.1267, 0.2663, 0.9272], ["H", "8b", 0.1653, 0.2601, 0.5777], ["H", "8b", 0.1795, 0.4357, 0.0558], ["H", "8b", 0.2153, 0.4769, 0.2954]], "relaxed_in": "r²SCAN+rVV10", "before_relaxation": {"source": "a calculated one from the Materials Project", "space_group": "Cmc2_1", "cell": {"a": 7.656, "b": 9.348, "c": 8.597}, "sites": [["B", "4a", 0, 0.198, 0], ["B", "4a", 0, 0.2588, 0.1917], ["B", "8b", 0.107, 0.4301, 0.1917], ["B", "8b", 0.184, 0.2923, 0.0759], ["H", "4a", 0, 0.0786, 0.9543], ["H", "4a", 0, 0.1784, 0.2984], ["H", "8b", 0.1242, 0.2671, 0.9282], ["H", "8b", 0.1725, 0.2549, 0.574], ["H", "8b", 0.1748, 0.4333, 0.0494], ["H", "8b", 0.2109, 0.4765, 0.2809]]}}, "values": {"formation_energy_eV_per_atom": -0.032, "energy_above_hull_meV_per_atom": 47, "cohesive_energy_eV_per_atom": 3.86, "band_gap_eV": 3.99, "gap_is_direct": true, "least_direct_gap_eV": 3.99, "density_g_per_cm3": 0.89, "volume_Å3_per_atom": 8.78, "magnetic_order": "none", "dimensions_of_bonding": 0, "is_polar": true, "nearest_neighbours_Å": {"B–H": 1.18}, "neighbours": {"B1": "3 H (1 at 1.18 and 2 at 1.31 Å) and 3 B (1 at 1.74 and 2 at 1.78 Å)", "B2": "1 H at 1.19 Å and 5 B (1 at 1.74, 2 at 1.75 and 2 at 1.80 Å)", "B3": "2 H at 1.19 and 1.33 Å (109° apart) and 3 B (1 at 1.64, 1 at 1.73 and 1 at 1.80 Å)", "B4": "3 H (1 at 1.18, 1 at 1.34 and 1 at 1.37 Å) and 3 B (1 at 1.73, 1 at 1.75 and 1 at 1.78 Å)", "H1, H2, H4 and H6": "1 B at 1.18 to 1.19 Å", "H3 and H5": "2 B at 1.31 to 1.37 Å (81 to 84° apart)"}, "lowest_mixture_of_other_formulas": [{"formula": "B10H14", "space_group": "P2/c", "share_of_atoms": 0.9, "formation_energy_eV_per_atom": -0.088, "structure_is_from": "the Materials Project"}, {"formula": "H2", "space_group": "I4/mmm", "share_of_atoms": 0.1, "formation_energy_eV_per_atom": -0.004, "structure_is_from": "the Materials Project"}], "energy_above_that_mixture_meV_per_atom": 47}, "measured": ["Measured on B6H10 (orthorhombic): density 0.86 g/cm³ (solid, below its melting point).", "Measured on B3H5 (P21/c): volume 9.07 Å³/atom (diffraction)."], "notes_on_the_results": {"notes": ["Through their 3 H, B1 and B4 each share corners with 2 B (B–H–B 81 to 84°). Through its 1 H, B2 shares no corner. Through its 2 H, B3 shares a corner with 1 B (B–H–B 81°).", "The strongest bonds, judged by their lengths, form separate B₆H₁₀ groups, and the shortest contact between those is H–H at 2.32 Å. Between atoms other than H it is B–B at 3.71 Å.", "Another structure of this formula, one from the Materials Project in space group P2_1/c, made of separate B₉H₁₅ molecules, lies 29 meV per atom below the crystal. That structure has a formation energy of −0.061 eV per atom and 8.2 Å³ per atom, and is listed with 96 atoms in its primitive cell. On its own mesh of k-points, that structure's gap is 3.9 eV in r²SCAN+rVV10.", "The relaxed crystal is itself among the listed phases, one from the Materials Project, and the Materials Project or the COD lists a sample in its space group.", "No moments survive from a start with parallel spins.", "The band gap is direct, at the zone-boundary point k = (0, 1, 0). Here k is in the reciprocal axes of the conventional cell."]}, "run_times": {"relaxation_and_ground_state": ["The learned potential PET-MAD, first guess at the structure, which DFT may not use (32 atoms): 24 s on 4 vCPUs (AMD EPYC).", "r²SCAN+rVV10 single point (32 atoms, 32 k-points, spin-polarised): 8 s on 16 vCPUs (AMD EPYC).", "r²SCAN+rVV10 relaxation, 3 runs (32 atoms): from 7 s (32 k-points, 2 steps) to 21 s (32 k-points, 13 steps) on 16 vCPUs (AMD EPYC), summing to 37 s.", "r²SCAN+rVV10 single point with band energies (32 atoms, 32 k-points, bands at 53 k-points): 10 s on 16 vCPUs (AMD EPYC).", "r²SCAN+rVV10 single point with band energies (32 atoms, 32 k-points, bands at 4 k-points): 11 s on 4 vCPUs (AMD EPYC).", "Together these used 17 vCPU-minutes."]}}